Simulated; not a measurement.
{"property": "binding of a point defect to a dislocation", "host": "SiC", "host_structure": "4H", "dislocation": "basal 90° Shockley partial", "burgers_vector": "1/3⟨1-100⟩, 1.78 Å long", "line": "⟨11-20⟩", "glide_plane": "(0001)", "core": "C core", "form": "glide set, with the double-period reconstruction", "defect": "Ta in place of Si", "series": ["Substitutes for Si, and its vacancy, at the basal 90° Shockley partial (C core; double period) in 4H-SiC, by defect", "Ta in place of Si at the dislocations of 4H-SiC, by dislocation"], "definition": "The defect's energy in the perfect crystal less that at its best place found at the core, each over the same cell without it, so that a positive value means attraction. The defect is defined by the atoms added and removed, and may take any shape. The main value has the Fermi level at the middle of each method's own gap, and on each side the charge that HSE06 makes stable there, among those found. The cores' own bands keep their filling.", "cell": "A periodic cell of 896 atoms, 12.3 Å long along the line, has two straight dislocations of opposite sign, joined by a ribbon of single Shockley stacking fault. Each lies 19 Å from the nearest other, and the cell was strained to cancel its mean stress, except along the line. The two cores are chemically unlike. One dislocation takes the defect.", "method": "Plane-wave PAW DFT in our DFT code, at 0 K, with no vibrations or spin–orbit coupling. Every run has a cutoff of 330 eV (the middle of its fade, and below the program's default for many elements) and Gaussian smearing of 0.01 eV. r²SCAN relaxed the structures, at its own lattice. The values in HSE06 and a dielectric-dependent r²SCAN hybrid (15.1% exact exchange, which is 1/ε∞ in r²SCAN) are single points on those. Each supercell's energy follows our DFT code's search for lower electronic states, magnetic ones included. The reference is a perfect supercell of 896 atoms with the same length along the line. Forces are under 0.02 eV/Å, at the k-point (¼, ¼, ¼). Charged cells have Kumagai and Oba's correction, with r²SCAN's static permittivity (a mean of 10.0), and the two cells are aligned by the potential at the atoms farthest from the cores. A charge counts only where our own test finds its carriers bound to the defect, and not spread through the cell or along a core. A carrier that only a hybrid's own relaxation would trap is missed.", "search": "At the core the learned potential PET-MAD made 64 relaxations, from unlike sites and from random leaps. At each charge of the main search another learned potential relaxed 44 starts. DFT relaxed 14 structures: the lowest of those and some sites picked for their strain or bonding, and at other charges its own lowest. The perfect crystal was searched likewise, with 6 in DFT.", "known_errors": "This kind of calculation missed its small check against measurements. In Si, r²SCAN binds neutral O 44% and neutral B 90% more strongly than measured, and neutral Au 53% more weakly, though measurements average over sites. A weaker check of sites, mostly against images of nitride alloys, passed with 9 of 10: in eight cases in GaN, AlN and diamond (four from one experiment) r²SCAN puts the solute on the observed side of the core, as its size alone would, and in GaN it picks the dislocation that gathers more Al, but not the one that gathers more Mg. Binding energies in other hosts, and the charge levels, are unchecked. In 15 repeats, a cell with 1.8 times the atoms changed r²SCAN's binding by 0.025 eV (3%) on average, and by up to 0.08 eV (20%) for a charged dopant in GaAs. In 5, a longer line changed it by 0.016 eV (1%) on average. In 29 random cases, two searches from different seeds, one twice as wide and neither with exchanges of atoms, gave main values within 0.05 eV in 25. For a vacancy and an interstitial in SiC they differed by 0.6 and 0.7 eV (19 and 66%). In 6 cases the energy at some charge differed by over 0.1 eV, so the other charges and the levels are less sure. On 67 bindings in 14 semiconductors, r²SCAN in VASP differed by 0.024 eV (2%) on average, and at most by 0.18 eV (43%), for Cu in InP. That leaves out five in which VASP ended in another spin state, and those in which it gave no value. In 58 tests of r²SCAN, PBEsol and RPBE on small cells, these settings gave forces within 0.5% of those at 600 eV with the default cores.", "charge": {"at_the_core": 0, "in_the_perfect_crystal": 1}, "binding_energy_eV": {"r²SCAN": 1.28, "HSE06": 0.98, "dielectric-dependent r²SCAN hybrid": 1.21}, "by_charge": {"+1": {"r²SCAN at the core": "4 C at 1.97–2.09 Å, 0.0 μB", "r²SCAN in the perfect crystal": "4 C at 2.02–2.03 Å, 0.0 μB", "binding_eV": {"r²SCAN": 0.86, "HSE06": 0.89}}, "0": {"r²SCAN at the core": "5 C at 1.94–2.37 Å, 1.0 μB", "r²SCAN in the perfect crystal": "4 C at 2.03–2.11 Å, 1.0 μB", "binding_eV": {"r²SCAN": 2.15, "HSE06": 1.92}}, "−1": {"r²SCAN at the core": "4 C at 1.88–2.34 Å, 0.0 μB", "r²SCAN in the perfect crystal": "4 C at 2.07–2.19 Å, 2.0 μB, and metastable, as freeing carriers to a band gains 0.10 eV"}}, "charge_levels": {"about": "Transitions between the charges that count, in eV above the perfect crystal's valence edge, so with no shallow, hydrogen-like ones. HSE06 has only the charges that r²SCAN makes stable, or nearly so, in or near its gap, at the core or in the crystal. The core's are given only within the window in which the clean core stays neutral, as judged by the clean array's bands and by opening a bond to trap two carriers.", "r²SCAN": {"crystal's_gap": 2.61, "in_the_perfect_crystal": {"+1/0": 2.18}, "window": [0.48, 2.4], "at_the_core": {"+1/0": 0.89, "0/−1": 1.3}, "binding_eV_with_the_Fermi_level_at_the_window's_ends": [0.86, 3.25]}, "HSE06": {"crystal's_gap": 3.14, "in_the_perfect_crystal": {"+1/0": 2.51, "0/−1": 3.13}, "window": [0.49, 2.91], "at_the_core": {"+1/0": 1.48, "0/−1": 1.64}, "binding_eV_with_the_Fermi_level_at_the_window's_ends": [0.89, 3.19]}}, "structures_in_r²SCAN": {"about": "Of the main states. Atoms are given in Å from the guest, with z along the line, and at the core y normal to (0001). The crystal's nearest neighbours are 1.89 Å apart. A Löwdin charge depends on its basis, and suits only a comparison of the two places.", "clean_core": {"period_ang": 6.16, "in_6.16_ang_of_line": {"rings_of_3_4_5_or_7_atoms": {"5": 4, "7": 8}, "atoms_without_their_four_usual_neighbours": {"C bonded to 1 C and 3 Si": 4}}, "shortest_and_longest_bonds_ang": {"Si–C": [1.82, 2.0], "C–C": [1.68, 1.69]}, "least_and_greatest_bond_angle_deg": [92, 136]}, "at_the_core": {"ang_from_the_core's_middle": 0.6, "side": "away from the extra half-plane (stretched)", "clean_site's_Voronoi_volume_percent_over_the_crystal's": 5.9, "clean_site's_neighbours": {"C": 4}, "electron's_potential_energy_at_the_clean_site_over_the_far_atoms'_eV": -0.14, "nearest_atoms": "5 C at 1.94–2.37 Å", "ang_off_its_site": 0.56, "host_atoms_that_moved_over_0.3_bonds": 1, "Lowdin_charge_e": 1.22, "moment_added_to_the_cell_muB": 1.0, "guest's_Hirshfeld_moment_muB": 0.09, "atoms": ["Ta 0.00 0.00 0.00", "C 0.08 -0.76 1.78", "C 0.00 2.04 0.29", "C 0.69 -0.78 -1.98", "C -2.19 -0.57 0.29", "C 2.25 -0.66 0.39", "Si 0.17 -2.57 -1.40", "Si -0.97 2.61 -1.27", "Si -0.52 0.04 -3.09", "Si 0.09 -2.59 1.82", "Si 1.87 2.58 0.35", "C -0.72 -3.11 0.22", "Si 3.07 0.04 -1.10", "Si -3.06 0.12 -1.19", "Si -0.42 0.08 3.30", "Si -0.95 2.62 1.85"]}, "in_the_perfect_crystal": {"nearest_atoms": "4 C at 2.02–2.03 Å", "ang_off_its_site": 0.06, "host_atoms_that_moved_over_0.3_bonds": 0, "Lowdin_charge_e": 1.27, "moment_added_to_the_cell_muB": 0.0, "charge_correction_eV": 0.08, "atoms": ["Ta 0.00 0.00 0.00", "C 0.97 -0.61 1.66", "C 0.97 -0.61 -1.66", "C -1.92 -0.61 0.00", "C 0.00 2.03 0.00", "C 0.00 -3.05 0.00", "Si 0.91 -2.50 1.57", "Si 0.91 -2.50 -1.57", "Si -1.82 -2.50 0.00", "Si 0.00 0.07 3.13", "Si 0.00 0.07 -3.13", "Si -2.71 0.07 1.57", "Si -2.71 0.07 -1.57", "Si 2.72 0.07 -1.56", "Si 2.72 0.07 1.56", "Si -0.90 2.60 1.56", "Si -0.90 2.60 -1.56", "Si 1.81 2.60 0.00"]}}, "run_times": ["r²SCAN relaxation of the host alone in the dipole's cell, with a search for lower electronic states, in our DFT code (896 atoms): 516 s on 32 vCPUs (AMD EPYC).", "a search of a defect's sites and shapes, with the learned potential PET-MAD, 2 runs (896 atoms): 257 to 259 s each on 16 vCPUs (AMD EPYC).", "r²SCAN relaxation of the defect in the dipole's cell, with a search for lower electronic states, in our DFT code, 14 runs (896 atoms): 40 to 129 s each on one H100.", "relaxations with a learned potential, and not DFT, 6 runs (896 atoms): 7 to 16 s each on one shared H100.", "r²SCAN relaxation of the host after the guest has left, in the dipole's cell, with a search for lower electronic states, in our DFT code, 2 runs (896 atoms): 35 to 40 s each on one H100.", "HSE06 single point of the defect in the dipole's cell, with a search for lower electronic states, in our DFT code, 3 runs (896 atoms): 90 to 116 s each on one H100.", "HSE06 single point of the host alone in the dipole's cell, with a search for lower electronic states, in our DFT code (896 atoms): 58 s on one H200.", "r²SCAN relaxation of carriers that the clean core traps, in the dipole's cell, with a search for lower electronic states, in our DFT code, 2 runs (896 atoms): 707 to 1,144 s each on 32 vCPUs (AMD EPYC).", "HSE06 single point of carriers that the clean core traps, in the dipole's cell, with a search for lower electronic states, in our DFT code (896 atoms): 91 s on one H200.", "dielectric-dependent r²SCAN hybrid single point of the defect in the dipole's cell, with a search for lower electronic states, in our DFT code (896 atoms): 116 s on one H100.", "dielectric-dependent r²SCAN hybrid single point of the host alone in the dipole's cell, with a search for lower electronic states, in our DFT code (896 atoms): 86 s on one H100.", "r²SCAN relaxation of the host alone in the perfect supercell, with a search for lower electronic states, in our DFT code (896 atoms): 455 s on 32 vCPUs (AMD EPYC).", "r²SCAN relaxation of the defect in the perfect supercell, with a search for lower electronic states, in our DFT code, 6 runs (896 atoms): 40 to 279 s each on one H100.", "HSE06 single point of the defect in the perfect supercell, with a search for lower electronic states, in our DFT code, 3 runs (896 atoms): 68 to 144 s each on one H100.", "HSE06 single point of the host alone in the perfect supercell, with a search for lower electronic states, in our DFT code (896 atoms): 61 s on one H200.", "dielectric-dependent r²SCAN hybrid single point of the defect in the perfect supercell, with a search for lower electronic states, in our DFT code (896 atoms): 91 s on one H100.", "dielectric-dependent r²SCAN hybrid single point of the host alone in the perfect supercell, with a search for lower electronic states, in our DFT code (896 atoms): 88 s on one H100."]}